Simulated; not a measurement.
{"title": "HBr splitting its H–Br bond, from starts over InBr and O, on bare bixbyite In₂O₃(111) (after 1 HBr)", "sort": "a cation's further halogenation", "process": "chemical etching, by neutral molecules or atoms in a vacuum, with no ions, light or solvent", "equation": "*InBr + HBr(g) → *InBr–Br + H (on 1 O), where Br123 is shared with In99", "notation": "A star marks an atom that is bound to the rest of the solid, a dot a dangling bond, and (g) one molecule or atom in the gas. A cation is written with every halogen that touches it, shared ones included, and without its other anions, so that isn't its valence.", "surface": "bare bixbyite In₂O₃(111). The surface had already been through *In + *O + HBr(g) → *In–Br + *O–H. Each earlier step gave the lowest such product that a search found, whatever its barrier.", "molecules": ["HBr, hydrogen bromide"], "series": [{"series": "A molecule parts over two of the surface's atoms (the etchant: HBr; the proton's relay: none; the earlier steps: 1 × HBr on one cation; the atoms to which its halves are drawn: a cation and O)", "what_changes": "the surface and its site", "here": "bare bixbyite In₂O₃(111); In and O"}, {"series": "A molecule parts over two of the surface's atoms (the etchant: HBr; the proton's relay: none; the surface: bare bixbyite In₂O₃(111); the atoms to which its halves are drawn: In and O; the earlier steps' gas: HBr)", "what_changes": "the number of earlier steps on that atom", "here": "1"}, {"series": "A molecule parts over two of the surface's atoms (the etchant: HX; the proton's relay: none; the surface: bare bixbyite In₂O₃(111); the earlier steps: 1 × HX on one In; the atoms to which its halves are drawn: In and O)", "what_changes": "the halogen X", "here": "Br"}], "method": {"slab": "The slab was cut from the bulk crystal, with 3 trilayers, of which the lowest is held. Its back is bare and relaxed. For this record DFT relaxed all but the 40 held atoms of the slab's 122 (In₄₈HO₇₂Br), in a periodic cell of 14.32 by 14.32 Å at 120° (1.78 nm²) that is 25 Å high. The cell's sides and the held atoms' places were set beforehand, with our DFT code, another plane-wave PAW code.", "dft": "Plane-wave PAW DFT in VASP 6.6.1, with a cutoff of 500 eV, the Γ point alone, Gaussian smearing of 0.01 eV and a dipole correction. Each gas is one molecule in a box, at the same cutoff. The PAW datasets are VASP's Br_GW, H_GW, In_d and O_GW_new, whose projectors are applied in real space on slabs. Structures were converged on r²SCAN+rVV10's own forces, to 0.03 eV/Å unless a doubt says otherwise, by our optimiser, in which a learned potential only chooses the next point. Each energy is then a single point from a fresh start, with its total moment held at a whole number. Where a closed shell on a slab had orbitals that polarise easily, or a narrow gap, a start with opposed moments was tried too, and a triplet if that won, if the gap was narrow or, in r²SCAN+rVV10, if one atom had filled and empty levels close together. A molecule with a small gap was tried at other total moments. Other methods began from r²SCAN+rVV10's moments, and on a slab kept an open shell's total. The lowest state is given, and that search can miss a lower one. The values in HSE06-D3(BJ), rev-vdW-DF2 and RPBE are such single points on r²SCAN+rVV10's structures, and not those methods' own minima or saddles. RPBE has no dispersion term, so can put a state that dispersion binds, as it does a large adsorbed molecule, far too high. Short launches in RPBE start each run, seed its spins, and print the charges of r²SCAN+rVV10's orbitals, which they then hold still. Their energies and forces, of which VASP can warn, aren't used. HSE06's exact exchange is on VASP's coarser grid (PRECFOCK = Fast), which by an estimate puts about 1% of such cases off by 0.02 to 0.05 eV, or over 10% of a small value.", "search": "Paths were searched with the potential PET-MAD (PET-MAD-S 1.6, learned from r²SCAN without spin), with D3(BJ) added. From 5 choices of reacting atoms it relaxed 95 poses with the bonds half made, tried to climb from 7 of them to saddles, and drove the bonds from 10 other starts, and found 10 paths, repeats included. The choices were of these sorts: over two bonded atoms; over two atoms that aren't bonded. One of the lowest paths was then tried in DFT. A lower path, or another reaction altogether, may exist. Any barrier between the gas and the path's start wasn't searched for in DFT. Beside those counts, a second search from 27 new starts, with another learned potential, offered DFT one further path.", "zero_point_terms": "They are harmonic, from the vibrations of 12 atoms at and around the reacting bonds, with all the others held. DFT's are from central differences of 0.03 Å, which soften the turning of an X–H, so that a free H₂'s or HF's reads up to about 200i cm⁻¹. "}, "known_errors": ["This sort of step hasn't been checked against measurements. Where 17 saddles from the same search were set against experiments, mostly for small molecules on silicon and metals, r²SCAN+rVV10's energy from the gas was off by 0.38 eV on average (70% of their mean size), and too low in 16. These checks, and any counts of repeated searches, are from calculations in our DFT code, another code. The quickest 26 of 28 steps that were searched afresh in both codes had the same sort of outcome, though in one a search found only a part of the path. Their r²SCAN+rVV10 barriers and other energies differed by a mean 0.018 eV (under 2%), and by at most 0.05 eV but for two reaction energies (0.13 and 0.28 eV), whose searches probably found different products. The other 2 weren't compared.", "In a random 44 steps with a whole barrier, a harder search from another seed moved that by a mean 0.04 eV (3%), and lowered no highest saddle by over 0.05 eV, but in two it found only a barrier 0.3 or 0.5 eV (5 or 48%) higher. Of eight with a partial or stray path, it lowered one by 1.05 eV (75% of those barriers' mean). Of 11 with no barrier, it gave a saddle in one. ", "Energies are electronic ones, extrapolated to no smearing, with no zero-point, thermal or entropy terms and no spin–orbit coupling. They hold for this slab and coverage, and the slab's size wasn't varied for this case.", "A surface that earlier steps prepared may not be in its lowest form. "], "doubts": ["Some of these results are doubtful; see the notes after them."], "reacting_bonds": {"mechanism_searched": "The molecule's Br goes to In. Its H is drawn towards O, but may end elsewhere.", "site_and_mechanism": "over two bonded atoms", "bonds_to_form": ["In103–Br123"], "bonds_to_break": ["Br123–H124"], "pairs_that_the_search_drew_together": ["O115–H124"], "bonds_free_to_break_or_stay": ["In103–O115"]}, "outcome": "No barrier was found along this path. DFT followed it downhill to the reacted state. It starts 0.30 eV below the reactants apart, with the gas's nearest atom 2.4 Å from one of the surface's. The reacting atom loses a halogen on the way, so the path doesn't end in the named product.", "values": [{"quantity": "barrier from the path's start to its end", "definition": "No saddle was found, in r²SCAN+rVV10. The other methods didn't test that.", "eV": {"r²SCAN+rVV10": 0.0}}, {"quantity": "reaction energy, with further reactions", "definition": "The energy of the path's end less that of the reactants apart. It's negative where the step releases energy. The product is the minimum in which this path ends, and may not be the lowest. It isn't that of the equation as written, since other bonds have changed too (in the path's end, In103–Br121 parted).", "eV": {"r²SCAN+rVV10": -2.33, "HSE06-D3(BJ)": -2.4, "rev-vdW-DF2": -2.04, "RPBE": -1.38}, "agreement": "The slab's 3 methods with dispersion agree on the sign, and span 0.36 eV, or 15% of r²SCAN+rVV10's value. RPBE, without dispersion, has the same sign as r²SCAN+rVV10.", "zero_point_term_to_add_eV": {"r²SCAN+rVV10": 0.15}}], "states": {"about": "All of these are r²SCAN+rVV10's, unless a key names another method. An atom's number is its place in the cell, and a bonded neighbour is any atom within about 1.3 times the sum of the covalent radii, which at a saddle can be a mere contact. Energies count from the surface before the step, with any arriving gas far away. Stiff vibrations are the harmonic ones above 1300 cm⁻¹, of the atoms around the reacting bonds alone. A slab's gap and edges are those of the whole thin slab at its k-points, surface states and underside included, so they aren't the material's own. Where a molecule has no bound empty level, its LUMO is a state of its box. The dipole is the whole cell's, and is positive where its positive end is on top. Bader's charges are from VASP's smooth valence density, in basins that critic2 found, and in tests lay up to 0.23 e from those of our DFT code (about 6% of Si's, and 10% of H's). ", "in_order": [{"state": "the surface before the step", "is": "a minimum", "lengths_Å": {"In103–O115": 2.15}, "stiff_vibrations_per_cm": [3776], "bonded_neighbours_Å": {"In103": "O88 2.13, O85 2.15, O115 2.15, O83 2.19, O118 2.29, Br121 2.80", "O115": "In106 2.11, In103 2.15, In98 2.15"}, "bader_charges_e": {"In103": 1.89, "O115": -1.24}, "gap_eV": {"r²SCAN+rVV10": 1.41, "HSE06-D3(BJ)": 2.39}, "band_edges_from_the_vacuum_eV": {"r²SCAN+rVV10": {"highest_filled": -6.49, "lowest_empty": -5.08}, "HSE06-D3(BJ)": {"highest_filled": -7.21, "lowest_empty": -4.82}}, "dipole_e_Å": 0.0}, {"state": "the arriving gas", "is": "a molecule of HBr", "lengths_Å": {"Br123–H124": 1.42}, "stiff_vibrations_per_cm": [2650], "bonded_neighbours_Å": {"Br123": "H124 1.42", "H124": "Br123 1.42"}, "bader_charges_e": {"Br123": -0.13, "H124": 0.13}, "homo_lumo_gap_eV": {"r²SCAN+rVV10": 6.77, "HSE06-D3(BJ)": 7.31}}, {"state": "the path's start", "is": "no minimum, but the point from which DFT's free relaxation began, as the potential's search placed it", "energy_eV": -0.3, "lengths_Å": {"In103–Br123": 4.42, "Br123–H124": 1.43, "O115–H124": 2.44, "In103–O115": 2.16}}, {"state": "the path's end", "is": "a minimum", "energy_eV": -2.33, "lengths_Å": {"In103–Br123": 2.69, "Br123–H124": 3.67, "O115–H124": 0.97, "In103–O115": 2.38}, "stiff_vibrations_per_cm": [3744, 3773], "bonded_neighbours_Å": {"In103": "O85 2.11, O88 2.11, O83 2.16, O118 2.26, O115 2.38, Br123 2.69", "O115": "H124 0.97, In106 2.25, In98 2.34, In103 2.38", "Br123": "In103 2.69, In99 2.96", "H124": "O115 0.97"}, "bader_charges_e": {"In103": 1.88, "O115": -1.31, "Br123": -0.6, "H124": 0.65, "sum over the atoms from the gas": 0.05}, "gap_eV": {"r²SCAN+rVV10": 1.4, "HSE06-D3(BJ)": 2.37}, "dipole_e_Å": 0.02, "other_bonds_since_the_reactants": "In94–Br121, In96–Br121 and In99–Br123 formed, and In99–Br121 and In103–Br121 parted"}]}, "structures": {"about": "Positions in Å of the reacting groups and the atoms that hold them, with the vacuum along +z. The minima and saddles are r²SCAN+rVV10's. The slab is periodic in its plane, so two bonded atoms may be printed a cell apart.", "the path's start": "O83 12.64 0.89 12.01; O85 10.77 -1.71 12.13; O88 9.07 0.77 12.24; In98 12.77 2.95 12.92; In99 7.17 0.03 12.96; In103 10.91 0.18 13.14; In106 8.95 2.88 13.11; O115 10.88 2.25 13.76; O118 12.61 -0.98 14.11; Br121 9.08 -0.93 14.97; Br123 11.59 1.28 17.37; H124 11.19 1.93 16.16", "the path's end": "O83 12.54 0.93 12.06; O85 10.72 -1.77 12.16; O88 9.12 0.87 12.26; In98 12.87 3.00 12.82; In99 7.17 0.03 12.95; In103 10.87 0.09 13.13; In106 8.82 2.93 13.04; O115 10.85 2.37 13.82; O118 12.60 -0.99 14.11; Br121 7.16 -4.24 14.78; Br123 9.14 -0.56 15.09; H124 10.94 2.62 14.75"}, "notes_on_the_results": {"doubts": ["By the path's end, In94–Br121 and In96–Br121 formed, and In103–Br121 parted too. The search didn't ask for that, and the energies include it."]}, "run_times": ["search for the lowest product with the learned potential PET-MAD and D3(BJ), 2 runs (122 to 124 atoms): 301 to 437 s each on 16 vCPUs (AMD EPYC).", "r²SCAN+rVV10 relaxation in VASP, with the learned potential PET-MAD choosing the steps (120 atoms): 1,173 s on 16 vCPUs (AMD EPYC).", "r²SCAN+rVV10 single point in VASP, after a rough start in RPBE, 7 runs (120 to 124 atoms): 508 to 8,165 s each on 32 vCPUs (AMD EPYC).", "r²SCAN+rVV10 relaxation of a molecule in VASP, with the learned potential PET-MAD choosing the steps (2 atoms): 61 s on 8 vCPUs (AMD EPYC).", "r²SCAN+rVV10 single point of a molecule in VASP, after a rough start in RPBE (2 atoms): 95 s on 8 vCPUs (AMD EPYC).", "r²SCAN+rVV10 relaxation in VASP, with the learned potential PET-MAD choosing the steps, 4 runs (122 to 124 atoms): 581 to 4,454 s each on 32 vCPUs (AMD EPYC, Intel Xeon).", "relaxations with the learned potential PET-MAD and D3(BJ) (122 atoms): 165 s on 8 vCPUs (AMD EPYC).", "search for the step's paths with the learned potential PET-MAD and D3(BJ) (124 atoms): 1,097 s on 16 vCPUs (AMD EPYC).", "starts for a second search with the learned potential PET-MAD and D3(BJ) (124 atoms): 257 s on 8 vCPUs (AMD EPYC).", "searches for saddles and their ends with a learned potential, and not DFT (124 atoms): 13 s on one shared H100.", "single points on a second search's paths with the learned potential PET-MAD and D3(BJ) (124 atoms): 54 s on 4 vCPUs (AMD EPYC).", "r²SCAN+rVV10 search for saddles and their ends in VASP, with the learned potential PET-MAD choosing the steps (124 atoms): 4,447 s on 32 vCPUs (AMD EPYC).", "rev-vdW-DF2 single point of a molecule in VASP, after a rough start in RPBE (2 atoms): 32 s on 8 vCPUs (AMD EPYC).", "RPBE single point of a molecule in VASP, after a rough start in RPBE (2 atoms): 15 s on 8 vCPUs (AMD EPYC).", "HSE06-D3(BJ) single point of a molecule in VASP, after a rough start in RPBE (2 atoms): 23 s on 8 vCPUs (AMD EPYC).", "rev-vdW-DF2 single point in VASP, after a rough start in RPBE, 2 runs (122 to 124 atoms): 883 to 1,422 s each on 16 vCPUs (Intel Xeon).", "RPBE single point in VASP, after a rough start in RPBE, 2 runs (122 to 124 atoms): 398 to 1,080 s each on 16 vCPUs (AMD EPYC, Intel Xeon).", "HSE06-D3(BJ) single point in VASP, after a rough start in RPBE, 2 runs (122 to 124 atoms): 1,315 to 1,577 s each on 32 vCPUs (AMD EPYC).", "r²SCAN+rVV10 force constants by finite differences in VASP, 2 runs (122 to 124 atoms): 9,497 to 19,216 s each on 32 vCPUs (AMD EPYC, Intel Xeon).", "r²SCAN+rVV10 force constants by finite differences in VASP (2 atoms): 238 s on 8 vCPUs (AMD EPYC)."]}